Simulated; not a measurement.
{"formula": "ScNb0.35Ta0.65O4", "space_group": "P2/c", "property": "random alloy", "of": {"alloy": "ScNb1-xTaxO4", "x": 0.65}, "method": {"name": "r²SCAN on a special quasirandom cell of 120 atoms, at 0 K and without the entropy of mixing; the gap is HSE06's without spin–orbit coupling, self-consistent on one k-point, plus what a dense mesh adds in the end members, and with degenerate band edges averaged", "program": "The DFT code, and icet 4.0 for the arrangement", "known_error": "In our tests on 35 oxides of early transition metals to which it gave over 4 eV, HSE06's gap was always wider than the measured one, mostly an edge of absorption, by 1.0 eV on average; in 15 alloys, mostly of tetrahedral semiconductors, its bowing was 0.2 eV off on average."}, "notes": ["A point with no name holds a band edge of an end member, and in the alloy may lie on a valley's slope.", "In our tests two codes' mixing energies differed by up to 1.3 meV per atom, which here would be 0.03 eV in the interaction parameter.", "The distances are means over each shared site's 6 nearest atoms.", "Coordinates of k are in the reciprocal axes of the conventional cell."], "caution": "Some of these results are doubtful; see the notes after them.", "structure": {"cell": {"a": 4.812, "b": 5.689, "c": 5.105, "beta": 91.31}, "sites": [["Sc", "2e", 0, 0.1789, 0.25], [{"Nb": 0.35, "Ta": 0.65}, "2f", 0.5, 0.6797, 0.25], ["O", "4g", 0.2359, 0.1154, 0.594], ["O", "4g", 0.2821, 0.3933, 0.0639]], "relaxed_in": "r²SCAN", "starting_structure": "one between the relaxed ScNbO4 and ScTaO4, both begun in the structure of ScNbO4, which is a calculated one from the Materials Project"}, "values": {"band_gap_eV": 5.37, "band_gap_with_spin_orbit_eV": 5.36, "gap_type": null, "valence_top_at": "Γ", "conduction_bottom_at": "Γ", "gaps_to_the_conduction_edge_at_other_points_eV": {"near k = (0.44, 0, 0.47)": 5.48, "near k = (0.33, 0, 0.37)": 5.51, "near k = (0.49, 0.5, 0.25)": 5.55, "near k = (0, 0.5, 0.33)": 5.57, "near k = (0.07, 0, −0.35)": 5.63, "near k = (0.37, 0, 0.05)": 5.65, "near k = (0.49, 0.31, 0.03)": 5.68}, "bowing_at_this_x_eV": 1.01, "end_members_gaps_in_this_structure_eV": {"ScNbO4": 5.13, "ScTaO4": 5.84}, "mixing_energy_meV_per_atom": 0.0, "interaction_parameter_eV_per_shared_site": -0.001, "formation_energy_eV_per_atom": -3.439, "density_g_per_cm3": 6.16, "volume_Å3_per_atom": 11.64, "volume_above_vegards_law_percent": 0.0, "mean_nearest_neighbour_distances_Å": {"Nb–O": 2.01, "Ta–O": 2.0}}, "ground_state": {"method": "r²SCAN", "program": "dft", "energy_above_hull_meV_per_atom": 0}, "notes_on_the_results": {"notes": ["The direct and indirect gaps are too close to tell which is the smaller.", "The structure is the supercell's average, in ScNbO4's symmetry, and the atoms lie up to 0.03 Å from its sites. A learned potential took the relaxation's first steps, and DFT finished it.", "The formation energy is relative to hcp Sc (ferromagnetic in r²SCAN, unlike the real metal; the moments lower that metal by about 40 meV per Sc atom), bcc Nb, bcc Ta and O₂ molecules."]}, "run_times": {"this_property": ["r²SCAN single point, 3 runs (12 atoms): from 6 s (80 k-points) to 9 s (300 k-points) on 4 vCPUs, summing to 23 s.", "r²SCAN relaxation (12 atoms, 72 k-points, 5 steps): 10 s on 4 vCPUs (Intel Xeon 6975P-C).", "r²SCAN single point with band energies, 3 runs (12 atoms, 72 k-points): from 11 s (bands at 10 k-points) to 14 s (bands at 31 k-points) on 4 vCPUs (Intel Xeon), summing to 37 s.", "The learned potential PET-MAD, first guess at the structure, which DFT may not use (12 atoms): 13 s on 4 vCPUs (AMD EPYC).", "r²SCAN single point, 3 runs (12 atoms): from 6 s (80 k-points) to 13 s (300 k-points) on 4 vCPUs (AMD EPYC), summing to 28 s.", "r²SCAN relaxation (12 atoms, 72 k-points, 5 steps): 10 s on 4 vCPUs (AMD EPYC).", "r²SCAN relaxation (120 atoms, 2×2×2 k-mesh, 5 steps): 75 s on 16 vCPUs (AMD EPYC).", "r²SCAN single point with band energies, 2 runs: 5 s (12 atoms, 72 k-points, bands at 147 k-points) and 53 s (120 atoms, 1 k-point, bands at 10 k-points) on 16 vCPUs (AMD EPYC).", "r²SCAN single point with band energies, 4 runs (12 atoms): from 4 s (10 k-points, bands at 9 k-points) to 11 s (72 k-points, bands at 39 k-points) on 4 vCPUs (AMD EPYC), summing to 27 s.", "The learned potential PET-MAD, relaxations of the shaken end members, with the choice of their supercell (120 atoms): 79 s on 4 vCPUs (AMD EPYC).", "HSE06 single point with band energies, 4 runs (12 atoms, bands at 9 k-points): from 11 s (40 k-points) to 19 s (10 k-points) on 16 vCPUs (AMD EPYC), summing to 58 s.", "icet and the learned potential PET-MAD, search for a special quasirandom structure, and its relaxation to start DFT from (120 atoms): 39 s on 4 vCPUs (AMD EPYC).", "r²SCAN+SOC single point with band energies, 2 runs (12 atoms, 10 k-points, bands at 9 k-points): 10 s each on 4 vCPUs (AMD EPYC).", "HSE06 single point with unfolded bands (120 atoms, 1 k-point, bands at 9 k-points): 55 min on 16 vCPUs (AMD EPYC).", "Together these used 16 vCPU-hours.", "Its runs, timed or not, include those on its pure end members."]}}